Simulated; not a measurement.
{"formula": "IrBr3Cl", "space_group": "Cc", "property": "orbital make-up of the electronic states", "method": {"name": "r²SCAN+rVV10, with Löwdin's projections of the states", "program": "our DFT code", "known_error": "In our tests on 61 crystals, our DFT code and VASP agreed within 0.05 eV on a centre and 1 point on a share nine times in ten, but another choice of orbitals often changes a share by 10 to 60% of itself, and typically moves a centre by 0.1 eV, or by 0.3 for an early metal's d and 0.7 for a metal's p."}, "notes": ["Our DFT code projects the states on free atoms' orbitals, made orthogonal by Löwdin's method, and our own script averages over energy, so counts and shares are approximate.", "A shell's centre is the mean energy of the middle 80% of its filled states, over all its element's atoms, and its marks are the means around their 10% and 90% points. Its count includes its share of the bonds, so a formally empty shell has one too.", "Energies are from the Fermi level, and states are counted down to −12 eV, or −17 for Br 4p and Cl 3p. A shell may have gaps between its marks, so its centre is a mean and needn't be a level. Weight in a distant band can pull a mark far out, and the centre too.", "Densities of states are of both spins, and are converged to about 5%, except beside narrow peaks and in dips. Those at the Fermi level are averaged over about 0.1 eV, so beside a steep edge they take in its tail.", "The rest of the states lies in shells that aren't named, such as most elements' outer s, or in no orbital, as between the atoms. Most metals' empty p shells aren't projected on, so their neighbours' counts and shares take in part of that weight.", "These states are calculated without spin–orbit coupling, which would split Br 4p and Ir 5d.", "The remaining notes are on the crystal's structure and ground state.", "Without a U, r²SCAN+rVV10 can turn an insulating oxide or halide with moments into a metal.", "The magnetic orders were compared without spin–orbit coupling, which is strong on Ir, and can change which is lowest.", "r²SCAN+rVV10 can give a metal moments that are too large, or that the real one lacks, and can choose the wrong order."], "caution": "The crystal's structure or ground state is in some doubt; see the notes after the results.", "values": {"filled_shells": {"Ir 5d": {"electrons_per_atom": 7.4, "centre_eV": -3.14, "lower_mark_eV": -5.4, "upper_mark_eV": -0.5}, "Br 4p": {"electrons_per_atom": 5.1, "centre_eV": -2.99, "lower_mark_eV": -5.5, "upper_mark_eV": -0.8}, "Cl 3p": {"electrons_per_atom": 5.3, "centre_eV": -2.58, "lower_mark_eV": -5.0, "upper_mark_eV": -0.7}}, "states_at_the_fermi_level_per_eV_per_atom": 0.37, "mean_states_per_eV_per_atom_in_ranges_from_the_fermi_level": {"−1.5 to 0 eV": 1.04, "−0.3 to 0 eV": 0.47, "0 to 0.3 eV": 0.66, "0 to 1.5 eV": 0.13}, "shares_at_the_fermi_level_percent": {"Ir 5d": 43, "Br 4p": 39, "Cl 3p": 17, "the rest": 1}, "states_at_the_fermi_level_per_eV_per_atom_of_its_element": {"Ir 5d": 0.8, "Br 4p": 0.24, "Cl 3p": 0.31}}, "structure": {"cell": {"a": 7.163, "b": 14.078, "c": 6.296, "beta": 124.94}, "sites": [["Ir", "4a", 0, 0.0673, 0], ["Br", "4a", 0.229, 0.0639, 0.4821], ["Br", "4a", 0.2501, 0.1838, 0.0088], ["Br", "4a", 0.2663, 0.4382, 0.0172], ["Cl", "4a", 0.2625, 0.3217, 0.4878]], "relaxed_in": "r²SCAN+rVV10", "starting_structure": "a calculated one from the Alexandria database"}, "ground_state": {"method": "r²SCAN+rVV10", "program": "our DFT code", "energy_above_hull_meV_per_atom": 50, "magnetic_order": "antiferromagnetic", "kind_of_order_is_decided_in_this_method": false}, "notes_on_the_results": {"notes": ["Within 1.5 eV of the Fermi level the density of states, per eV and atom and averaged over about 0.1 eV, is highest (1.42) at −0.65 eV. It stays above half of that from −2.08 to −0.23 eV, which reaches beyond those 1.5 eV. Within 1.5 eV of the Fermi level it is lowest (0.000) at +1.05 eV.", "The remaining notes are on the crystal's structure and ground state.", "The magnetic order is undecided, since the lowest states are too close to rank with confidence.", "Spin–orbit coupling takes the ground state's density of states at the Fermi level from 0.37 to 0.46 per eV per atom."]}, "run_times": {"this_property": ["Our DFT code, r²SCAN+rVV10 single point with density of states (20 atoms, 120 k-points, 594-point k-mesh for the density of states, spin-polarised): 17 min on 16 vCPUs (Intel Xeon)."]}}